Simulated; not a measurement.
{"formula": "YPt4In4", "space_group": "P6_3/mmc", "property": "pair of antisites", "of": {"defect": "In and Y on each other's sites", "charge": 0}, "method": {"name": "r²SCAN supercell, relaxed in a fixed cell", "program": "dft", "known_error": "It wasn't checked against measurement; in our tests larger cells changed it by up to 0.52 eV, and may change it by more where the two atoms aren't neighbours or leave their sites."}, "notes": ["Two nearby atoms of unlike elements, from among In, Pt and Y, were exchanged in a supercell of 72 atoms that repeats every 9.1 Å, and all atoms were relaxed in the fixed cell.", "An element's sites are numbered in the order in which the structure lists them.", "The values leave out spin–orbit coupling."], "values": {"energy_to_exchange_two_nearby_atoms_eV": 1.33}, "structure": {"cell": {"a": 4.567, "c": 20.069}, "sites": [["Y", "2c", "1/3", "2/3", 0.25], ["Pt", "4f", "1/3", "2/3", 0.0946], ["Pt", "4f", "1/3", "2/3", 0.6799], ["In", "4e", 0, 0, 0.1414], ["In", "4f", "1/3", "2/3", 0.5417]], "relaxed_in": "r²SCAN", "starting_structure": "a calculated one from the Materials Cloud three-dimensional crystals database, as copied in the data set Massive Atomic Diversity"}, "ground_state": {"method": "r²SCAN", "program": "dft", "energy_above_hull_meV_per_atom": 0, "magnetic_order": "none"}, "notes_on_the_results": {"notes": ["The cheapest pair that stays exchanged is In2–Y (4.94 Å), whose exchange takes 1.33 eV.", "The mean distance to the atoms that were nearest to each site goes from 2.81 to 2.86 Å with Y on In2's site (5 Pt) and from 3.02 to 2.98 Å with In on Y's site (8 Pt, which end at 2.84 to 3.17 Å).", "The final run's finer k-points raised the swap's energy by 0.11 eV, which is included. A learned potential (PET-OMat) gave DFT its first guesses, and found no other low minimum by pushing the atoms around this pair, leaving aside any in which it goes back. Also relaxed: In1–Y (3.42 Å), 0.07 eV higher; In1–Pt2 (2.75 Å), 0.68 eV higher; In1–Pt1 (2.80 Å), 0.80 eV higher; In2–Pt2 (2.77 Å), 0.91 eV higher; In2–Pt1 (2.73 Å), 0.91 eV higher; In2–Pt1 (2.84 Å), 0.99 eV higher; Pt2–Y (5.46 Å), 4.86 eV higher. Part of that comparison is only on the relaxation's coarser k-points. Pt2–Y (2.99 Å) doesn't count, since on relaxing one of the two atoms goes back to its own site. A further pair was relaxed only with that potential, which puts Pt1–Y (3.12 Å) higher, though it can misrank them."]}, "run_times": {"this_property": ["The learned potential PET-OMat, relaxations of a supercell with an antisite pair, 2 runs (72 atoms): 37 s (1 defect position) and 71 s (9 defect positions) on 16 vCPUs (AMD EPYC).", "r²SCAN relaxation in a fixed cell, 11 runs (72 atoms, 18 k-points): from 69 s (4 steps) to 4.9 min (19 steps) on 16 vCPUs (AMD EPYC), summing to 21 min.", "r²SCAN single point, 22 runs: from 14 s (18 atoms, 588 k-points) to 6.0 min (72 atoms, 147 k-points) on 16 vCPUs (AMD EPYC), summing to 53 min.", "r²SCAN single point (18 atoms, 72 k-points): 17 s on 4 vCPUs (AMD EPYC).", "Together these used 20 vCPU-hours.", "Its runs, timed or not, include those on the perfect crystal."]}}